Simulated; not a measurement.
{"formula": "Bi3CmO6", "space_group": "R3", "property": "relaxed structure and formation energy", "method": {"name": "r²SCAN", "program": "dft", "known_error": "On compounds of Pa to Cm in our tests, with or without rVV10, it missed over 50 measured formation enthalpies by 0.07 to 0.08 eV per atom and 147 volumes by 2.2% on average."}, "notes": ["DFT took every step of the relaxation. No distortion of lower symmetry was looked for, except any that an order of spins or orbitals brings, so the crystal may be unstable against one.", "The values with spin–orbit coupling rest on a further run, with no atom moved and the spins started along c. All the others leave it out. With Pa to Cm we haven't tested the coupling's effect on the formation energy against measurement, and it can differ much between functionals and between programs.", "The hull is built from a list of measured and predicted phases of these elements, in the same method. Most of those were relaxed by a learned potential and then loosely by DFT, which in a few left the potential's cell as it was.", "In our tests the cohesive energies of Th to Cm missed by up to 1 eV per atom.", "Without spin–orbit coupling, which lowers free atoms of Tl, Pb, Bi and Po, the cohesive energy is too high.", "The density takes Cm's mass number as 247.", "A label such as Bi1 counts that element's sites, in the structure's order.", "Our list of phases has no other structure of this formula, so none was compared.", "Nearly all the compounds of Cm from which the hull is built are copies of like elements' compounds, so a missing competing phase is likelier than usual.", "Curium has no stable isotope, so this crystal is radioactive.", "With spin–orbit coupling a gap in r²SCAN is usually too narrow, so it needn't be nearer the real one than the gap without.", "r²SCAN can choose the wrong magnetic order, or give one to a crystal that really has none."], "caution": "Some of these results are doubtful; see the notes after them.", "values": {"formation_energy_eV_per_atom": -1.788, "energy_above_hull_meV_per_atom": 50, "cohesive_energy_eV_per_atom": 4.55, "band_gap_eV": 2.63, "gap_is_direct": false, "least_direct_gap_eV": 2.77, "density_g_per_cm3": 9.93, "volume_Å3_per_atom": 16.22, "magnetic_order": "ferromagnetic", "kind_of_order_is_decided_in_this_method": false, "net_moment_μB_per_formula_unit": 7.0, "formation_energy_with_spin_orbit_eV_per_atom": -1.646, "band_gap_with_spin_orbit_eV": 2.02, "dimensions_of_bonding": 3, "is_polar": true, "nearest_neighbours_Å": {"Bi–O": 2.18, "Cm–O": 2.33}, "neighbours": {"Bi1": "6 O (3 at 2.27 and 3 at 2.50 Å)", "Bi2": "6 O (3 at 2.28 and 3 at 2.47 Å)", "Bi3": "6 O (3 at 2.18 and 3 at 2.65 Å) [BiO₃ trigonal pyramid]", "Cm": "6 O (3 at 2.33 and 3 at 2.42 Å)", "O1": "3 Bi (1 at 2.18, 1 at 2.47 and 1 at 2.50 Å) and 1 Cm at 2.42 Å", "O2": "3 Bi (1 at 2.27, 1 at 2.28 and 1 at 2.65 Å) and 1 Cm at 2.33 Å"}, "shortest_distances_of_other_pairs_Å": {"Bi–Bi": 3.22, "Bi–Cm": 3.25}, "lowest_mixture_of_other_formulas": [{"formula": "Bi2O3", "space_group": "P2_1/c", "share_of_atoms": 0.5, "formation_energy_eV_per_atom": -1.284, "structure_is_from": "the Materials Project"}, {"formula": "BiCmO3", "space_group": "C2/m", "share_of_atoms": 0.5, "formation_energy_eV_per_atom": -2.392, "structure_is_by_analogy": true}], "energy_above_that_mixture_meV_per_atom": 50}, "structure": {"cell": {"a": 6.275, "c": 14.267}, "sites": [["Bi", "3a", 0, 0, 0], ["Bi", "3a", 0, 0, 0.2253], ["Bi", "3a", 0, 0, 0.5026], ["Cm", "3a", 0, 0, 0.7306], ["O", "9b", 0.0042, 0.7428, 0.6048], ["O", "9b", 0.096, 0.3936, 0.7787]], "relaxed_in": "r²SCAN", "before_relaxation": {"source": "a guess, made by putting other elements into another crystal's structure, with its cell estimated from like compounds, by learned potentials and a fit to DFT's volumes", "space_group": "R3", "cell": {"a": 6.248, "c": 14.215}, "sites": [["Bi", "3a", 0, 0, 0], ["Bi", "3a", 0, 0, 0.2174], ["Bi", "3a", 0, 0, 0.504], ["Cm", "3a", 0, 0, 0.722], ["O", "9b", 0.0041, 0.734, 0.6053], ["O", "9b", 0.0798, 0.3827, 0.7758]]}}, "notes_on_the_results": {"notes": ["Another state ties with parallel spins, which are shown by convention.", "The lowest orders that were compared lie within 1 meV per magnetic atom of each other, so in this method the crystal would order only below about 10 K, if at all, unless other pairs of spins couple more strongly.", "Through its 6 O, Bi1 shares a face with 1 Bi, edges with 3 Cm, and corners with 9 Bi (Bi–O–Bi 105 to 134°). Through its 6 O, Bi2 shares a face with 1 Bi, edges with 3 Bi, and corners with 3 Bi (Bi–O–Bi 105°) and 6 Cm. Through its 6 O, Bi3 shares a face with 1 Cm, edges with 3 Bi, and corners with 6 Bi (Bi–O–Bi 124 to 134°) and 3 Cm. Through its 6 O, Cm shares a face with 1 Bi, edges with 3 Bi, and corners with 9 Bi.", "The formation energy is relative to rhombohedral Bi, antiferromagnetic distorted double hcp Cm and O₂ molecules.", "The relaxed crystal is itself among the listed phases, one built by analogy with a form of SmBi₃O₆.", "The magnetic order is undecided, since the lowest states are too close to rank with confidence.", "The gap depends on the order: in r²SCAN and on the same k-points, another state, with opposed spins and no net moment, has a gap that is 0.05 eV wider.", "The band gap runs from the top of the valence bands at Γ in the majority spin to the bottom of the conduction bands at a point near k = (0.72, −0.4, 0.16) in the other. The least direct gap within one spin lies at the zone-boundary point k = (0, 0, 1.5). Here k is in the reciprocal axes of the conventional cell.", "Without spin–orbit coupling, a wide gap in r²SCAN of an oxide of Bi is typically within about 10% of the measured edge of absorption."]}, "run_times": {"relaxation_and_ground_state": ["r²SCAN single point, 4 runs (spin-polarised): from 19 s (10 atoms, 50 k-points, light settings) to 52 s (20 atoms, 25 k-points, light settings) on 4 vCPUs (Intel Xeon), summing to 2.4 min.", "r²SCAN single point, 5 runs (spin-polarised): from 23 s (20 atoms, 32 k-points, light settings) to 79 s (20 atoms, 200 k-points) on 16 vCPUs (Intel Xeon), summing to 3.9 min.", "r²SCAN relaxation (10 atoms, 4×4×4 k-mesh, spin-polarised, 10 steps): 81 s on 16 vCPUs (Intel Xeon).", "r²SCAN single point with band energies, 3 runs (10 atoms, 400 k-points, spin-polarised): from 65 s (bands at 81 k-points) to 96 s (bands at 15 k-points) on 16 vCPUs (Intel Xeon), summing to 3.8 min.", "r²SCAN single point with band energies (10 atoms, 50 k-points, bands at 12 k-points, spin-polarised): 48 s on 4 vCPUs (Intel Xeon).", "r²SCAN+SOC single point with band energies, 2 runs (10 atoms, 50 k-points): 58 s (bands at 12 k-points) and 4.2 min (with a search for the band edges over many further k-points) on 16 vCPUs (Intel Xeon).", "Together these used 4.0 vCPU-hours."]}}